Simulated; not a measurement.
{"formula": "La3Ni", "space_group": "Pnma", "property": "relaxed structure and ground state", "method": {"name": "vdW-DF-cx", "program": "VASP 6.6.1", "in_general": "The crystal is relaxed with density functional theory in VASP, a plane-wave PAW code, using vdW-DF-cx, a nonlocal van der Waals functional, with spin. DFT starts from a learned potential's guess (PET-MAD or PET-OMat) where that lies near the starting structure, and from the starting structure too where the guess goes far. A few collinear magnetic orders are tried wherever a moment survives, and the relaxation keeps the starting symmetry unless such an order lowers it. All this is at 0 K, for perfectly ordered crystals, without zero-point energy, spin–orbit coupling or a Hubbard U. VASP gives the energies, forces and stresses, and our own optimiser moves the atoms and the cell, with the stress corrected for the finite cutoff."}, "structure": {"cell": {"a": 7.031, "b": 10.001, "c": 6.466}, "sites": [["La", "4c", 0.0331, 0.25, 0.1451], ["La", "8d", 0.1694, 0.065, 0.6687], ["Ni", "4c", 0.3792, 0.25, 0.9219]], "relaxed_in": "vdW-DF-cx", "starting_structure": "a calculated one from the Materials Project", "before_relaxation": {"space_group": "Pnma", "cell": {"a": 7.111, "b": 10.253, "c": 6.682}, "sites": [["La", "4c", 0.0423, 0.25, 0.1447], ["La", "8d", 0.1628, 0.0697, 0.6754], ["Ni", "4c", 0.3789, 0.25, 0.9331]]}}, "values": {"volume_Å3_per_atom": 28.42, "density_g_per_cm3": 6.95, "formation_energy_eV_per_atom": -0.179, "band_gap_eV": 0.0, "magnetic_order": "none"}, "notes_on_the_results": {"notes": ["Relaxed La₃Ni: space group Pnma, 16 atoms in the primitive cell, 28.42 Å³ per atom, 6.95 g/cm³", "Neighbours: La1 has 2 Ni at 2.83 and 3.00 Å (142° apart) and 12 La at 3.66 to 3.98 Å [1 more Ni at 3.82 Å]. La2 has 3 Ni (1 at 2.82, 1 at 2.88 and 1 at 3.55 Å, the nearest two 94° apart) and 11 La at 3.48 to 3.98 Å. Ni has 8 La (6 at 2.82 to 3.00 and 2 at 3.55 Å).", "Formation energy: −0.179 eV per atom, from double hcp La (space group P6_3/mmc) and ferromagnetic fcc Ni (space group Fm-3m).", "Magnetism: no moments. No lower state came from starting with parallel or opposed spins.", "Band gap (vdW-DF-cx): none, so it is a metal. The density of states at the Fermi level, averaged over about 0.1 eV, is 1.09 per eV per atom."]}, "run_times": {"this_calculation": ["VASP, vdW-DF-cx single point, 20 runs (16 atoms): from 7.4 min to 62 min (both of those: 72 k-points, spin-polarised, light settings) on 32 vCPUs, summing to 4.8 h.", "The learned potential PET-OMat, finite-difference Hessian to precondition DFT's relaxation (16 atoms): 8 s on 4 vCPUs (Intel Xeon).", "VASP, vdW-DF-cx relaxation (16 atoms, 54 k-points, 9 steps): 43 min on 32 vCPUs (AMD EPYC).", "VASP, vdW-DF-cx single point with band energies (16 atoms, 96 k-points, bands at 72 k-points): 22 min on 32 vCPUs (AMD EPYC).", "Together these used 189 vCPU-hours."]}}